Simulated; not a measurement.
{"formula": "Sc3Hf3TiN8", "space_group": "R-3m", "property": "plasma frequency and Fermi velocity", "method": {"name": "r²SCAN", "program": "The DFT code and BoltzTraP2 26.3.1", "known_error": "In our tests on 28 metals, its plasma frequencies missed the measured ones by 13% in the median and were mostly too high, most of all in the magnets Fe and FeSn, at 1.7 and 2.6 times the measured."}, "notes": ["BoltzTraP2 interpolated the bands from 146 irreducible k-points. The sums over the Fermi surface are at 300 K, without spin–orbit coupling. The plasma frequency is Drude's, unscreened. All electrons are taken to have one mean free path λ, which isn't calculated. Correlations that make electrons heavier are left out."], "values": {"plasma_frequency_eV": 3.8, "rms_fermi_velocity_1e5_m_per_s": 7.49, "resistivity_times_mean_free_path_1e-16_ohm_m2": 25.6, "lowest_plasma_frequency_eV": 3.79, "highest_plasma_frequency_eV": 3.81, "resistivity_times_mean_free_path_along_best_axis_1e-16_ohm_m2": 25.3, "resistivity_times_mean_free_path_along_worst_axis_1e-16_ohm_m2": 25.7}, "structure": {"cell": {"a": 6.297, "c": 15.493}, "sites": [["Sc", "9d", 0.5, 0, 0.5], ["Hf", "9e", 0.5, 0, 0], ["Ti", "3a", 0, 0, 0], ["N", "6c", 0, 0, 0.2513], ["N", "18h", 0.1581, 0.8419, 0.0762]], "relaxed_in": "r²SCAN", "starting_structure": "a calculated one from the Alexandria database"}, "ground_state": {"method": "r²SCAN", "program": "dft", "energy_above_hull_meV_per_atom": 47, "magnetic_order": "none"}, "notes_on_the_results": {"notes": ["The plasma frequency is 3.79 eV in the ab plane and 3.81 along c, with a root mean square of 3.80. On their own k-mesh, these sums have 0.12 states per eV and atom at the Fermi level.", "The resistivity times λ is 25.7 × 10⁻¹⁶ Ω m² in the ab plane and 25.3 along c, with a harmonic mean of 25.6."]}, "run_times": {"this_property": ["r²SCAN single point with band energies, 3 runs (15 atoms, 320 k-points): from 11 s (bands at 49 k-points) to 28 s (bands at 320 k-points) on 16 vCPUs (AMD EPYC), summing to 55 s.", "BoltzTraP2, band interpolation and Boltzmann transport, 2 runs (15 atoms, 3 bands): 5 s (49 irreducible k-points) and 5 s (146 irreducible k-points) on 4 vCPUs (AMD EPYC).", "Together these used 15 vCPU-minutes."]}}